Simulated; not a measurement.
{"formula": "Cs2PbMnBr6", "space_group": "P-3m1", "property": "altermagnetism and spin splitting", "method": {"name": "r²SCAN+U+rVV10 (U = 1.7 eV on Mn)", "program": "dft", "known_error": "Its classing of a given order agreed with a second analysis for all 137 antiferromagnets in our tests, so it is as sure as the calculated order and structure."}, "notes": ["These values belong to the calculated collinear order, which may well not be the real one, and another order would have others.", "The values leave out spin–orbit coupling.", "The remaining notes are on the crystal's structure and ground state.", "In our tests on five chlorides and bromides, the gap in r²SCAN with a U was up to 1.5 eV too narrow.", "With spin–orbit coupling a gap in r²SCAN+U+rVV10 is usually too narrow, so it needn't be nearer the real one than the gap without.", "r²SCAN+U+rVV10 can choose the wrong magnetic order, or give one to a crystal that really has none."], "structure": {"cell": {"a": 7.679, "c": 7.043}, "sites": [["Cs", "2d", "1/3", "2/3", 0.2754], ["Pb", "1a", 0, 0, 0], ["Mn", "1b", 0, 0, 0.5], ["Br", "6i", 0.1682, 0.8318, 0.72]], "relaxed_in": "r²SCAN+U+rVV10 (U = 1.7 eV on Mn)", "starting_structure": "a calculated one from the Alexandria database"}, "values": {"is_altermagnet": false, "largest_spin_moment_within_a_sphere_μB": 4.57}, "ground_state": {"method": "r²SCAN+U+rVV10", "program": "dft", "energy_above_hull_meV_per_atom": 36, "magnetic_order": "antiferromagnetic"}, "notes_on_the_results": {"notes": ["In the calculated order, spins are opposed in all of the Mn–Mn pairs at 7.04 Å and in 2/3 at 7.68 Å. The real crystal's pattern can be another.", "It isn't an altermagnet, since a translation takes one spin's atoms to the other's, which makes the two spins' bands the same at every k-point. None of the orders that were searched is one.", "The remaining notes are on the crystal's structure and ground state.", "The spins lie 7.0 Å or more apart and hardly couple, so they would be paramagnetic at all but the lowest temperatures."]}}